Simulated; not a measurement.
{"formula": "Ge2TeSe", "space_group": "Pmc2_1", "property": "surface energy and band edges", "of": {"face": "(1 0 0)", "termination": "half a plane of GeTe, with GeSe at 2.04 Å beneath it as cut"}, "method": {"name": "r²SCAN+rVV10 on a slab, with HSE06 for the band edges that are marked so", "program": "dft", "known_error": "In our tests on ten faces, ionisation energies were on average 0.4 eV off in HSE06 and 0.8 in r²SCAN, and up to 1.1 and 1.7 too low (MgO), and seven faces' affinities 0.3 and 0.4 eV off on average, and up to 0.9 and 1.2; the surface energy is untested."}, "notes": ["The cut leaves half of one plane on each side, and a face that ends in a whole plane can have very different values.", "The cut breaks 12.0 Ge–Te (2.80 to 3.01 Å) and 4.0 Ge–Se (2.66 Å) bonds per nm², besides 4.0 Ge–Se (3.24 Å) contacts, for the two new faces together.", "The slab is bare and stoichiometric. A learned potential (PET-OMat) chose its cut and starting positions, from which r²SCAN+rVV10 relaxed it, with its middle held. A reconstruction may have been missed.", "The values leave out spin–orbit coupling."], "caution": "Some of these results are doubtful; see the notes after them.", "structure": {"cell": {"a": 4.072, "b": 4.213, "c": 11.829}, "sites": [["Ge", "2a", 0, 0.0604, 0], ["Ge", "2b", 0.5, 0.4622, 0.2355], ["Te", "2a", 0, 0.0589, 0.7636], ["Se", "2b", 0.5, 0.4644, 0.0196]], "relaxed_in": "r²SCAN+rVV10", "starting_structure": "a calculated one from the Alexandria database", "slab": {"atoms": 40, "thickness_A": 20.4, "surface_cell": {"a": 4.21, "b": 11.83, "gamma": 90.0}}}, "values": {"surface_energy_J_per_m2": 0.44, "ionisation_energy_eV": 4.61, "electron_affinity_eV": 4.29, "ionisation_energy_hse06_eV": 4.59, "electron_affinity_hse06_eV": 4.12, "gap_at_face_eV": 0.32, "tensile_surface_stress_averaged_over_directions_N_per_m": 0.8, "outer_atoms_move_out_from_slab_middle_A": {"Ge": -0.59, "Te": 0.22}}, "ground_state": {"method": "r²SCAN+rVV10", "program": "dft", "energy_above_hull_meV_per_atom": 66, "magnetic_order": "none"}, "notes_on_the_results": {"notes": ["The surface energy isn't converged with thickness: a thinner slab gives 0.5 J/m².", "The surface stress isn't converged with thickness: a thinner slab gives 0.6 N/m.", "Another cut of this face gives 0.4 J/m², as the mean of its two sides.", "The remaining notes are on the crystal's structure and ground state.", "In r²SCAN+rVV10, a gap as narrow as this crystal's is often half the real one, or less."]}, "run_times": {"this_property": ["The learned potential PET-OMat, first guess at the structure, which DFT may not use (8 atoms): 8 s on 4 vCPUs (AMD EPYC).", "The learned potential PET-OMat, screening and relaxations of candidate slabs, 5 runs (at most 128 atoms): from 23 s (1 face) to 3.5 min (13 faces) on 16 vCPUs (AMD EPYC), summing to 6.6 min.", "r²SCAN+rVV10 relaxation in a fixed cell, 8 runs (cell with vacuum): from 30 s (24 atoms, 12 k-points, 6 steps) to 1.8 min (40 atoms, 12 k-points, 9 steps) on 16 vCPUs (AMD EPYC), summing to 7.3 min.", "r²SCAN+rVV10 single point, 20 runs: from 11 s (16 atoms, 49 k-points, cell with vacuum) to 3.4 min (80 atoms, 35 k-points, cell with vacuum) on 16 vCPUs (AMD EPYC), summing to 14 min.", "r²SCAN+rVV10 single point, 8 runs: from 13 s (8 atoms, 147 k-points) to 39 s (24 atoms, 8 k-points, cell with vacuum) on 4 vCPUs (AMD EPYC), summing to 3.0 min.", "r²SCAN+rVV10 single point with band energies, 4 runs (cell with vacuum): from 74 s (40 atoms, 21 k-points, bands at 21 k-points) to 91 s (48 atoms, 15 k-points, bands at 18 k-points) on 16 vCPUs (AMD EPYC), summing to 5.6 min.", "r²SCAN+rVV10 single point with band energies (8 atoms, 96 k-points, bands at 1 k-point): 10 s on 4 vCPUs (AMD EPYC).", "HSE06 single point with band energies (8 atoms, 96 k-points, bands at 9 k-points): 48 s on 16 vCPUs (AMD EPYC).", "HSE06 single point, 4 runs (cell with vacuum): from 58 s (24 atoms, 8 k-points) to 2.0 min (32 atoms, 6 k-points) on 16 vCPUs (AMD EPYC), summing to 6.1 min.", "Together these used 11 vCPU-hours.", "These runs were for 7 cuts of its faces together."]}}